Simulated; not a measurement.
{"formula": "Y4AuTe3", "space_group": "Cmmm", "property": "surface energy and work function", "of": {"face": "(1 1 0)", "termination": "half a plane of Te, with 2 Y at 1.93 Å beneath it as cut"}, "method": {"name": "r²SCAN+rVV10 on a slab", "program": "dft", "known_error": "In our r²SCAN tests, work functions were 0.2 eV too low on average and up to 0.7 (37 faces of 16 crystals), and five elements' mean surface energies within 21% of measurement; compounds' are untested."}, "notes": ["The surface stress is rough: in our test on one face of a metal, it went from 0.8 to 1.9 N/m with the mesh and the thickness.", "The cut leaves half of one plane on each side, and a face that ends in a whole plane can have very different values.", "The cut breaks 18.9 Y–Te (3.05 to 3.22 Å) bonds per nm², for the two new faces together.", "The slab is bare and stoichiometric. A learned potential (PET-OMat) chose its cut and starting positions, from which r²SCAN+rVV10 relaxed it. A reconstruction may have been missed, and no other thickness was tried.", "The values leave out spin–orbit coupling."], "structure": {"cell": {"a": 8.877, "b": 12.253, "c": 4.186}, "sites": [["Y", "4g", 0.2737, 0, 0], ["Y", "4j", 0, 0.2627, 0.5], ["Au", "2c", 0.5, 0, 0.5], ["Te", "2d", 0, 0, 0.5], ["Te", "4e", 0.25, 0.25, 0]], "relaxed_in": "r²SCAN+rVV10", "starting_structure": "a calculated one from the Alexandria database", "slab": {"atoms": 32, "thickness_A": 14.4, "surface_cell": {"a": 7.57, "b": 8.37, "gamma": 90.0}}}, "values": {"surface_energy_J_per_m2": 1.04, "work_function_eV": 4.53, "tensile_surface_stress_averaged_over_directions_N_per_m": 0.1, "outer_atoms_move_out_from_slab_middle_A": {"Te": {"least": -0.13, "greatest": 0.08}}}, "ground_state": {"method": "r²SCAN+rVV10", "program": "dft", "energy_above_hull_meV_per_atom": 31, "magnetic_order": "none"}, "run_times": {"this_property": ["The learned potential PET-OMat, first guess at the structure, which DFT may not use (8 atoms): 6 s on 4 vCPUs (AMD EPYC).", "The learned potential PET-OMat, screening and relaxations of candidate slabs, 3 runs (at most 112 atoms): from 44 s (1 face) to 2.8 min (13 faces) on 16 vCPUs (AMD EPYC), summing to 4.3 min.", "r²SCAN+rVV10 relaxation in a fixed cell (32 atoms, 25 k-points, cell with vacuum, 5 steps): 53 s on 16 vCPUs (Intel Xeon).", "r²SCAN+rVV10 relaxation in a fixed cell (24 atoms, 45 k-points, cell with vacuum, 4 steps): 3.3 min on 4 vCPUs (Intel Xeon Platinum 8375C).", "r²SCAN+rVV10 single point (32 atoms, 49 k-points, cell with vacuum): 4 s on one H100 GPU.", "r²SCAN+rVV10 single point (8 atoms, 1,078 k-points): 61 s on 4 vCPUs (Intel Xeon 6975P-C).", "r²SCAN+rVV10 single point, 2 runs: 13 s (8 atoms, 1,001 k-points) and 41 s (24 atoms, 91 k-points, cell with vacuum) on 16 vCPUs (AMD EPYC).", "r²SCAN+rVV10 relaxation in a fixed cell (32 atoms, 25 k-points, cell with vacuum, 5 steps): 1.7 min on 16 vCPUs (Intel Xeon).", "r²SCAN+rVV10 single point, 2 runs: 53 s (16 atoms, 560 k-points) and 2.9 min (32 atoms, 56 k-points, cell with vacuum) on 16 vCPUs (Intel Xeon).", "Together these used 3.4 vCPU-hours and 4 s of an H100.", "These runs were for 3 cuts of its faces together."]}}